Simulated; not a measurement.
{"film": "HfN", "face": "HfN(100)", "precursor": "Hf(N(CH3)2)4", "co_reactants": ["N2H4"], "about": "A calculated cycle of thermal atomic layer deposition (ALD), in growth on one face of the film itself, so it says nothing of nucleation on another material. Its values are calculated, and use a measurement only where they say so. The precursor and the process may never have been tried, and volatility wasn't calculated. * marks an adsorbed species, (g) a gas and (s) a solid. Formulas show which atoms are joined, and no multiple bonds.", "caveat": "In rev-vdW-DF2's tests of this slab with Cl, CO and an adatom, a finer k-mesh than the energies' moved an energy of adsorption by up to 0.02 eV (1.1%), a wider cell (where the site was the same) by 0.01 eV (0.6%), and more held layers by 0.07 eV (3.0%), where the percentages are of those energies' mean size. Its low work function can bring the program's warning of density in the vacuum, but 7.5 Å more vacuum moved the energies of NH₃, NH₂ and Br by at most 0.001 eV (0.1% of their binding). Vibrations are taken on a rigid slab, so by the reduced mass the stretch of a bond to one of its N, other than H's, can be a quarter or more too low.", "series": ["Thermal ALD on HfN(100) with N2H4, in which the metal's precursor changes", "Thermal ALD on HfN(100) from Hf(N(CH3)2)4, in which the co-reactant changes", "Thermal ALD from Hf(N(CH3)2)4 and N2H4, in which the film or its face changes"], "conditions": "Hf(N(CH3)2)4 at 10 Pa for 2 s, then N2H4 at 100 Pa for 10 s, each followed by 5 s in vacuum.", "method": {"slab": "The slab was cut from the crystal at rev-vdW-DF2's lattice (a = 4.529 Å), and is 6.9 Å thick, with its lowest 50% of atoms held and Hf and N outermost. In rev-vdW-DF2 it had the lowest surface energy of 6 endings with the film's own formula, of 6 low-index faces that aren't polar, each in its smallest cell.", "dft": "Plane-wave PAW DFT in our DFT code. Each adsorbed fragment and each step was calculated alone on a slab about 11 to 14 Å wide. Learned potentials proposed poses and paths, and rev-vdW-DF2 gave the structures and the adsorbates' harmonic vibrations. r²SCAN+rVV10, optB88-vdW and RPBE are single points on those. optB88-vdW is close kin to rev-vdW-DF2, so their agreement shows little. RPBE has no dispersion, and can leave a molecule unbound on those structures, which acts as a false barrier to its landing, so its kinetics means little for bulky precursors.", "network": "The steps were listed by rule: the loss of each ligand, the scissions of small fragments, chosen transfers of H and of ligands, and the ways to volatile products. A step outside that list may be faster. A metal complex or silane that any of our cycles doses is taken only in the pose in which it lands, even where a step makes it on the face. Some have a form that is lower by 0.2 to about 2 eV, so such a step can be far too slow. A larger ligand breaks down only by the one or two routes that a rough search with the learned potential PET-MAD found easiest, and takes H in one order. That choice matters: for one Ru precursor, adding other cycles' carbon fragments cut the growth 7 to 600 times, and the precursor's own deposition thousands of times. On a nitride the metal can also take one NH3, or a fragment of it, which may have fewer H as ligands leave. It keeps that while its other ligands leave in one assumed order. The metal and its N then join a nitride as at a kink, bare or with one adsorbed O, or in the further run with one halogen, and nitrides can grow in every run. No N bridges two adsorbed metal atoms, and the slab's own N can be bonded to, but leaves only by way of the solid. An amine or a hydrazine gives the metal N only by breaking on the face. For crowding, species with only N, H and the metal count as a co-reactant's, whichever reactant brought their N.", "rates": "Harmonic transition-state theory, on the adsorbates' own modes less a saddle's lowest, with those under 50 cm⁻¹ raised to that, and ideal gases with their full entropy. There's no tunnelling, and equivalent paths count once. Diffusion and a molecule's landing in its adsorbed state are assumed to have no barrier. An atom joins or leaves a solid, with no barrier, as a bare adatom. On a flat face a lone one usually lies well above the solid, so the last ligand may leave more easily at a real step or island. A metal atom can also do so with one of the face's O, as at a kink, and in a further run with one halogen. Either can give etching, which may or may not be real. Where DFT's layers of a compound film's own elements, or of Al or Zn, gather into islands, atoms also pass straight between those and the solids, which can speed etching as well as growth, though a step's values are a lone adatom's. Other atoms first have to leave theirs.", "simulation": "Our own mean-field rate equations, with 15 sites a nm² and nothing fitted to measurements, ran from the clean face for up to 100 cycles. Residues can go on building up for thousands, so even a growth that isn't marked as still changing may later fall, or stop. By-products never return, one with a metal, Si or B but no C or H leaves no faster than its vapour pressure in that functional allows (where it isn't also a reactant, and the calculated solids and 100 Pa of O2 can make it up; RPBE's is often many powers of ten above the others', and can give false etching), and the face keeps its structure. In a cycle, residues stay on top and block the face, and a solid that their chemical potentials favour is only noted. The precursor was also run by itself, on the steps that all its cycles on this face share, and once more with its metal's carbides, nitrides, oxides and phosphides free to grow and one atomic layer of the film within reach. Any carbon of its own can also become graphite, with no barrier, in a third such run, and in no other. In those three its own O, and its N except on a nitride, are crowded as its other fragments are. No other solid has a surface of its own, so the model can miss the growth of an oxide that ends a real window. The cycles ended sooner only where they repeated exactly, or were very slow to integrate. Any others are marked as still changing if their deposit varied by over 5% plus 0.005 atoms a nm² in the last 30, unless they swing. A swing's mean can depend on the time steps. The metal and each calculated compound of the film's two elements can grow, with no barrier to nucleation or to mixing, though a bare metal atom reaches a compound only through its pure solid, and one atomic layer of the earlier film can react in each cycle, or in the whole of a reactant's run by itself. Many windows rest on that depth. Bare foreign adatoms that are under 1e-20 a site name no solid, unless the face also holds islands of them, or bare carbon chains.", "crowding": "A fragment's binding weakens as in DFT's layers of it, or of one with the same two or more atoms other than H, and steeply beyond the densest, which a small cell can make too sharp for a large ligand. Any other, and NH3, is raised by the layer's spreading pressure times its van der Waals footprint, and if it's volatile by at most its binding. Any attraction in DFT's layers is left out, unless single atoms gather into islands. A gas with a calculated vapour pressure counts as volatile above 1e-4 Pa, a sharp switch that can itself start or stop the growth. Only this cycle's own layers lend their curves, so another cycle on this face may crowd the same fragment differently. A molecule that may lie on top of the layer takes almost no room, so one that evaporates slowly can pile up past a layer. A metal complex's saddle is raised as its reactants are, and any other by the mean of its two sides. There are no hydrogen bonds between unlike species, so NH3 and H2O are hindered too much. In 5678 of our rev-vdW-DF2 calculations of a fragment or a saddle in a layer of another, made after this rule was chosen, the mean rise was 0.52 eV, and 0.80 eV by this rule, whose mean error was 0.50 eV (77% of the rises' mean size). 40% of those layers were of O, CO, Cl or F, and 75% on pure metals. A full layer can jam, since a step's products need their whole size in it, which can give a false lack of growth. Growth can be very sensitive to those sizes: making one residue 7% smaller cut one cycle's a hundredfold, and giving fragments that differ only in H their own sizes, in place of one, moved some onsets by over 200 K, in several functionals alike. The model also assumes that H crowds only H, that bare metal atoms crowd only each other, that a co-reactant's own O, N, halogen, Si, B, Al or Zn species crowd only each other (but for O beside a halide or oxide precursor), and that all the rest crowd each other. In DFT's layers those groups do crowd each other. The assumption stands in for a real layer's defects and for reactions on top of it, so the groups' amounts can add up to more than a real face holds. One further run has a single group. Where a layer was calculated in two cells, and its lone fragment binds more strongly in the wider one than in the narrower, that gain is left out, as is any smaller repulsion."}, "checks_against_measurements": ["This model missed our pass mark against published processes (70% of each outcome right, and temperatures within 50 K, better than guessing their median and 75% in order). So did an earlier version, whose cases guided its changes. It ran at its own doses, on flat faces, and is fitted to no case, but wasn't built blind to any. Growth counted, self-limited or not, at any temperature that the paper tried, unless one foreign solid stayed favoured. The figures are rev-vdW-DF2's. Its new cases are too few for a pass. Of 6 processes that grew the metal, it grew it in 3, but all of those are just old cases with one more dose. In 6 that grew an oxide or a nitride, it grew no metal, but nothing else either. For 7 precursors, its temperatures of decomposition were a mean 219 K from the published ones (42% of the absolute temperature; +162 K with its sign), or 120 K (23%; +40 K) if their carbon can become graphite, against 85 K for guessing their median. Many of the published ones are only upper bounds, and one is disputed. On the old cases, which are no test of the changes, it grew the metal in 19 of the 24 that did (RPBE in 4, and rev-vdW-DF2 in 2 if every adsorbate crowds every other), and wrongly in 3 of the 11 that didn't. It was off by 78 K (16%; +58 K) in 18 lowest reported temperatures of growth, against 47 K for guessing, and by 267 K (50%; +255 K) in 8 of decomposition, or 126 K (24%; +37 K) with graphite, against 86 K. Temperatures outside 50 to 650 °C count as those ends, and without graphite 9 of the 15 precursors didn't decompose below 650 °C. Most of the processes that grew the metal burn the ligands of Ru, Rh or Ir, and none confirms the model's growth from a chloride, or of a silicide or an aluminide.", "The model also missed our pass mark on published processes for Co, Cu, Ni, Pt, W and four nitrides, with no silicide or aluminide among them. They were listed beforehand, but the model was then changed after runs on closely related cycles, and a few weren't calculated. In rev-vdW-DF2 it grew the metal in 13 of 15 that did (7 if every adsorbate crowds every other, and 4 in RPBE), though two of those were only a Cu precursor's own decomposition. The count stayed at 13 until more of nitrogen's steps were added, which made it 14, but that came after these results had been seen, so the gain is no test. It grew the metal in just 2 of 12 more that had been set aside as poorer tests. It grew a conducting nitride in 2 of 10 that did, and only from 450 °C. Of 28 that gave an oxide, another nitride or nothing, it wrongly grew the conductor in 11 (4 with that crowding), and nothing in 14. With O₂ or O₃ as the only co-reactant, all 12 processes of Co, Cu, Ni and W really gave oxides, but it gave the metal in 7. It was off by a mean 122 K (23% of the absolute temperature; +89 K with its sign) in 11 lowest reported temperatures of growth, most of all on the nitrides, against 79 K for guessing their median. In 11 temperatures of decomposition, many only bounds and none on Cu or Ni, it was off by 264 K (51%; +264 K), or 135 K (26%; +84 K) with graphite, against 66 K. Those figures count as 650 °C the 2 that didn't grow below that, and the 7 that didn't decompose (1 with graphite).", "Against the tabulated enthalpies of 26 whole reactions of 12 precursors (halides, carbonyls and RuO₄), for each molecule of precursor, the mean absolute error was 1.57 eV (47% of the mean size) in rev-vdW-DF2, 1.59 (47%) in r²SCAN+rVV10, 1.94 (57%) in optB88-vdW and 1.76 (52%) in RPBE. Every one was too far uphill in every method, so the methods' spread doesn't show this error. VASP repeated three of them in all but RPBE, and was a further 0.05 to 0.36 eV uphill (2% to 13% of the error). In rev-vdW-DF2, 93 differences between them of over 0.3 eV (5.1 on average) were 15% off, and 95% had the right sign. So rev-vdW-DF2 missed our pass mark (0.5 eV and 15%). For 3 that burn two precursors' ligands, the mean absolute error was 5.53 eV (8.9% of the mean size) in rev-vdW-DF2, 4.46 (7.1%) in r²SCAN+rVV10, 5.67 (9.1%) in optB88-vdW and 4.88 (7.8%) in RPBE. So rev-vdW-DF2 missed our pass mark (the same).", "Against 15 barriers of small molecules on Ru, Rh, Ir and NiAl, derived from measurements (three are those of functionals that match molecular beams, one of them RPBE), the mean absolute error was 0.41 eV (46% of the mean size) in rev-vdW-DF2, 0.50 (55%) in r²SCAN+rVV10, 0.35 (39%) in optB88-vdW and 0.16 (18%) in RPBE. On average rev-vdW-DF2 put the 7 from the gas 0.56 eV (77%) too low, the 5 splittings on the surface 0.29 eV (31%) too low and the 3 recombinations 0.28 eV (22%) too high. In rev-vdW-DF2, 29 differences between them of over 0.2 eV (0.87 on average) were 58% off, and 86% had the right sign. So rev-vdW-DF2 missed our pass mark (0.2 eV and 25%, with differences under 50% off and 85% right in sign). RPBE met it. Trends between faces are barely tested. No measured case had a halogen, a precursor or a large ligand, or was on Mo or a silicide.", "Against 9 binding energies of H, O and small molecules on Ru, Rh and Ir, derived from measurements, the mean absolute error was 0.33 eV (29% of the mean size) in rev-vdW-DF2, 0.49 (43%) in r²SCAN+rVV10, 0.33 (29%) in optB88-vdW and 0.29 (25%) in RPBE. In rev-vdW-DF2, all of them were too strong. RPBE's error is mostly that of NH₃ and two alkanes, which it binds too weakly or not at all. In rev-vdW-DF2, 7 differences between them of over 0.2 eV (0.61 on average) were 25% off, and 100% had the right sign. So rev-vdW-DF2 missed our pass mark (0.2 eV and 25%, with differences under 50% off and 85% right in sign). Trends between faces are barely tested. No measured case had a halogen, a precursor or a large ligand, or was on Mo or a compound."], "this_network": {"fragments": 84, "steps": {"with a saddle": 168, "with no saddle on their lowest proposed path": 5, "with an estimated top": 4, "left out for want of a value": 1}, "layers": 13, "left_out": ["Hf(N(CH3)2)4(NH3)* → Hf(HN(CH3)2)(N(CH3)2)3(NH2)*"]}, "how_steps_are_given": "Each functional's list is the reaction energy and the barrier (electronic, in eV), and log10 of the rate constant per second at 200, 300 and 400 °C. All are for the bare face, and count from reactants that lie apart, so crowding changes them. A rate is the constant times each reactant's coverage, and a landing's is for one site at its dose's pressure. The bonds and the prefactor are rev-vdW-DF2's, and the prefactor goes with the electronic barrier at 300 °C. The lists of fastest steps rank only scissions, chosen transfers and desorption, and not additions or most other reverse steps, which may be faster.", "cycle": {"simulation": "rev-vdW-DF2's at 300 °C", "outcome": "self-limited growth, off the film's composition", "its last cycle's balance for each Hf atom, to two figures, without traces but with side reactions, which an endless supply of gas can make huge": "Hf(N(CH3)2)4(g) + 980 N2H4(g) → 0.33 Hf3N4(s) + 0.49 HN(CH3)2(g) + 2.8 CH3NCH2(g) + 0.074 C2H4(g) + 1.3 HCN(g) + 200 H2(g) + 390 N2(g) + 1200 NH3(g)", "route": "One closed route along that cycle's net flows, for one unit of Hf3N4. Others run beside it, so its net reaction needn't be the balance.", "net": {"reaction": "3 Hf(N(CH3)2)4(g) + 9/2 N2H4(g) → Hf3N4(s) + 12 CH3NCH2(g) + 15/2 H2(g) + 5 NH3(g)", "electronic energy, and free energy at 200, 300 and 400 °C with each gas at 1 bar, in eV": {"rev-vdW-DF2": [2.92, -10.63, -12.91, -15.2], "r²SCAN+rVV10": [3.65, -9.9, -12.18, -14.47], "optB88-vdW": [2.84, -10.71, -12.98, -15.28], "RPBE": [2.29, -11.26, -13.54, -15.83]}, "agreement": "The functionals agree on the sign at 300 °C, where they differ by up to 1.36 eV, or 11% of its mean size."}, "doses": [{"dose": "Hf(N(CH3)2)4", "sum": "3 Hf(N(CH3)2)4(g) + 3 NH* → 3 HfN(s) + 12 CH3NCH2(g) + 15/2 H2(g)", "steps": [{"step": "Hf(N(CH3)2)4(g) → Hf(N(CH3)2)4*", "times": "3", "rev-vdW-DF2": [-3.17, 0.0, 3.6, 3.6, 3.6], "r²SCAN+rVV10": [-3.81, 0.0, 3.6, 3.6, 3.6], "optB88-vdW": [-3.47, 0.0, 3.6, 3.6, 3.6], "RPBE": [-0.12, 0.0, -6.0, -6.0, -6.0]}, {"step": "Hf(N(CH3)2)4* → Hf(CH3NCH2)(N(CH3)2)3* + H*", "times": "3", "rev-vdW-DF2": [-0.67, 0.41, 9.3, 9.8, 10.2], "r²SCAN+rVV10": [-1.0, 0.29, 10.6, 10.9, 11.1], "optB88-vdW": [-0.76, 0.42, 9.3, 9.8, 10.2], "RPBE": [-0.7, 0.45, 8.9, 9.5, 9.9], "bonds_at_the_saddle": "C–H 1.45 Å", "log10_prefactor": 13.4}, {"step": "Hf(CH3NCH2)(N(CH3)2)3* → Hf(N(CH3)2)3* + CH3NCH2*", "times": "3", "note": "Its lowest proposed path had no saddle. Any further barrier is the height of a pose on that path over the lowest one.", "rev-vdW-DF2": [0.69, 1.29, -0.5, 1.9, 3.5], "r²SCAN+rVV10": [0.59, 1.31, -0.6, 1.7, 3.4], "optB88-vdW": [0.59, 1.24, 0.0, 2.3, 3.9], "RPBE": [0.11, 1.24, 0.0, 2.3, 3.9], "log10_prefactor": 13.2}, {"step": "Hf(N(CH3)2)3* + NH* → Hf(N(CH3)2)3(NH)*", "times": "3", "rev-vdW-DF2": [-1.92, 0.2, 9.9, 10.2, 10.5], "r²SCAN+rVV10": [-1.89, 0.28, 9.1, 9.6, 9.9], "optB88-vdW": [-1.84, 0.25, 9.4, 9.8, 10.1], "RPBE": [-1.67, 0.52, 6.5, 7.5, 8.1], "bonds_at_the_saddle": "Hf–N 3.54 Å", "log10_prefactor": 12.0}, {"step": "Hf(N(CH3)2)3(NH)* → Hf(N(CH3)2)2(NH)* + N(CH3)2*", "times": "3", "rev-vdW-DF2": [0.49, 1.0, 2.3, 4.2, 5.5], "r²SCAN+rVV10": [0.4, 1.06, 1.7, 3.6, 5.0], "optB88-vdW": [0.47, 1.0, 2.3, 4.2, 5.5], "RPBE": [0.55, 0.95, 2.8, 4.6, 5.9], "bonds_at_the_saddle": "Hf–N 3.40 Å", "log10_prefactor": 13.0}, {"step": "Hf(N(CH3)2)2(NH)* → Hf(N(CH3)2)2N* + H*", "times": "3", "rev-vdW-DF2": [-0.07, 1.32, -0.2, 2.0, 3.5], "r²SCAN+rVV10": [-0.19, 1.44, -1.6, 0.9, 2.6], "optB88-vdW": [-0.2, 1.32, -0.2, 2.0, 3.6], "RPBE": [-0.17, 1.41, -1.2, 1.2, 2.9], "bonds_at_the_saddle": "N–H 1.52 Å", "log10_prefactor": 13.6}, {"step": "Hf(N(CH3)2)2N* → Hf(N(CH3)2)N* + N(CH3)2*", "times": "3", "rev-vdW-DF2": [1.08, 1.4, -1.6, 0.9, 2.7], "r²SCAN+rVV10": [1.05, 1.48, -2.5, 0.2, 2.1], "optB88-vdW": [1.04, 1.39, -1.5, 1.0, 2.8], "RPBE": [0.72, 1.41, -1.8, 0.8, 2.6], "bonds_at_the_saddle": "Hf–N 3.52 Å", "log10_prefactor": 13.2}, {"step": "Hf(N(CH3)2)N* → HfN* + N(CH3)2*", "times": "3", "rev-vdW-DF2": [0.63, 0.94, 3.2, 4.9, 6.1], "r²SCAN+rVV10": [0.68, 0.97, 2.8, 4.6, 5.8], "optB88-vdW": [0.58, 0.91, 3.6, 5.2, 6.3], "RPBE": [0.31, 0.86, 4.0, 5.6, 6.6], "bonds_at_the_saddle": "Hf–N 3.29 Å", "log10_prefactor": 13.1}, {"step": "N(CH3)2* → CH3NCH2* + H*", "times": "9", "rev-vdW-DF2": [0.17, 0.8, 4.2, 5.6, 6.5], "r²SCAN+rVV10": [-0.11, 0.85, 3.7, 5.1, 6.1], "optB88-vdW": [0.03, 0.78, 4.5, 5.8, 6.7], "RPBE": [0.11, 0.99, 2.2, 3.9, 5.1], "bonds_at_the_saddle": "C–H 2.09 Å", "log10_prefactor": 12.6}, {"step": "CH3NCH2* → CH3NCH2(g)", "times": "12", "rev-vdW-DF2": [1.97, 1.97, -3.6, 0.0, 2.5], "r²SCAN+rVV10": [2.43, 2.43, -8.5, -4.1, -1.0], "optB88-vdW": [2.15, 2.15, -5.5, -1.6, 1.1], "RPBE": [1.34, 1.34, 3.1, 5.5, 7.2], "log10_prefactor": 17.3}, {"step": "HfN* → HfN(s), as at a kink, with no saddle by assumption", "times": "3", "reaction_energy_eV": {"rev-vdW-DF2": -3.27, "r²SCAN+rVV10": -3.31, "optB88-vdW": -3.12, "RPBE": -2.89}}, {"step": "2 H* → H2*", "times": "15/2", "rev-vdW-DF2": [0.57, 1.15, 0.9, 3.0, 4.5], "r²SCAN+rVV10": [0.92, 1.37, -1.5, 1.1, 2.9], "optB88-vdW": [0.73, 1.28, -0.5, 1.8, 3.5], "RPBE": [0.76, 1.35, -1.2, 1.3, 3.0], "bonds_at_the_saddle": "H–H 1.17 Å", "log10_prefactor": 13.1}, {"step": "H2* → H2(g)", "times": "15/2", "rev-vdW-DF2": [0.15, 0.15, 12.4, 12.5, 12.6], "r²SCAN+rVV10": [0.22, 0.22, 11.7, 11.9, 12.1], "optB88-vdW": [0.16, 0.16, 12.3, 12.5, 12.5], "RPBE": [-0.05, 0.0, 13.0, 13.1, 13.1], "log10_prefactor": 13.9}]}, {"dose": "N2H4", "sum": "3 HfN(s) + 9/2 N2H4(g) → Hf3N4(s) + 5 NH3(g) + 3 NH*", "steps": [{"step": "N2H4(g) → N2H4*", "times": "9/2", "rev-vdW-DF2": [-1.44, 0.0, 5.2, 5.1, 5.1], "r²SCAN+rVV10": [-1.6, 0.0, 5.2, 5.1, 5.1], "optB88-vdW": [-1.5, 0.0, 5.2, 5.1, 5.1], "RPBE": [-0.61, 0.0, 5.2, 5.1, 5.1]}, {"step": "N2H4* → 2 NH2*", "times": "9/2", "rev-vdW-DF2": [-2.72, 0.23, 11.7, 12.0, 12.2], "r²SCAN+rVV10": [-3.13, 0.28, 11.2, 11.6, 11.9], "optB88-vdW": [-2.89, 0.19, 12.2, 12.4, 12.6], "RPBE": [-2.78, 0.22, 11.8, 12.1, 12.3], "bonds_at_the_saddle": "N–N 1.69 Å", "log10_prefactor": 14.0}, {"step": "2 NH2* → NH3* + NH*", "times": "4", "rev-vdW-DF2": [1.08, 1.08, 3.5, 5.6, 7.1], "r²SCAN+rVV10": [1.15, 1.15, 2.7, 5.0, 6.6], "optB88-vdW": [1.06, 1.06, 3.7, 5.8, 7.3], "RPBE": [0.8, 0.8, 6.5, 8.1, 9.2], "bonds_at_the_saddle": "N–H 1.41 Å, N–H 1.25 Å", "log10_prefactor": 15.1}, {"step": "NH2* + NH* → NH3* + N*", "rev-vdW-DF2": [1.4, 1.4, -1.7, 1.1, 3.0], "r²SCAN+rVV10": [1.51, 1.51, -2.9, 0.1, 2.2], "optB88-vdW": [1.45, 1.45, -2.3, 0.6, 2.6], "RPBE": [1.52, 1.52, -2.9, 0.0, 2.1], "bonds_at_the_saddle": "N–H 1.44 Å, N–H 1.26 Å", "log10_prefactor": 13.4}, {"step": "3 HfN(s) + N* → Hf3N4(s)", "reaction_energy_eV": {"rev-vdW-DF2": -1.29, "r²SCAN+rVV10": -1.35, "optB88-vdW": -1.24, "RPBE": -0.97}}, {"step": "NH3* → NH3(g)", "times": "5", "rev-vdW-DF2": [1.07, 1.07, 4.5, 6.3, 7.5], "r²SCAN+rVV10": [1.17, 1.17, 3.4, 5.4, 6.7], "optB88-vdW": [1.11, 1.11, 4.1, 5.9, 7.2], "RPBE": [0.59, 0.59, 9.6, 10.5, 11.1], "log10_prefactor": 15.7}]}]}, "competing_reactions": {"fastest_steps_of_each_reactant_and_ligand": {"Hf(N(CH3)2)4*": [{"step": "Hf(N(CH3)2)4* → Hf(CH3NCH2)(N(CH3)2)3* + H*", "values": "as above"}, {"step": "Hf(N(CH3)2)4* → Hf(N(CH3)2)3* + N(CH3)2*", "rev-vdW-DF2": [-0.15, 0.64, 6.6, 7.8, 8.5], "r²SCAN+rVV10": [-0.3, 0.58, 7.3, 8.3, 9.0], "optB88-vdW": [-0.2, 0.63, 6.8, 7.9, 8.7], "RPBE": [-0.7, 0.6, 7.1, 8.1, 8.9], "bonds_at_the_saddle": "Hf–N 3.54 Å", "log10_prefactor": 13.4}, {"step": "Hf(N(CH3)2)4* + H* → Hf(N(CH3)2)3* + HN(CH3)2*", "note": "Its top is the highest of several saddles.", "rev-vdW-DF2": [0.29, 1.6, -5.5, -2.5, -0.4], "r²SCAN+rVV10": [0.42, 1.75, -7.1, -3.8, -1.5], "optB88-vdW": [0.4, 1.76, -7.2, -3.9, -1.5], "RPBE": [-0.02, 1.73, -6.9, -3.6, -1.3], "bonds_at_the_saddle": "Hf–N 2.26 Å, N–H 1.25 Å", "log10_prefactor": 11.6}, {"step": "Hf(N(CH3)2)4* → Hf(N(CH3)2)4(g)", "rev-vdW-DF2": [3.17, 3.17, -9.9, -4.2, -0.2], "r²SCAN+rVV10": [3.81, 3.81, -16.7, -9.8, -5.0], "optB88-vdW": [3.47, 3.47, -13.1, -6.8, -2.4], "RPBE": [0.12, 0.12, 13.0, 13.1, 13.1], "log10_prefactor": 23.7}], "N2H4*": [{"step": "N(CH3)2* + N2H4* → HN(CH3)2* + NH2NH*", "rev-vdW-DF2": [-0.27, 0.0, 13.0, 13.1, 13.1], "r²SCAN+rVV10": [-0.3, 0.0, 13.0, 13.1, 13.1], "optB88-vdW": [-0.29, 0.0, 13.0, 13.1, 13.1], "RPBE": [-0.22, 0.0, 13.0, 13.1, 13.0], "bonds_at_the_saddle": "N–H 1.24 Å, N–H 1.40 Å", "log10_prefactor": 13.1}, {"step": "N2H4* → 2 NH2*", "values": "as above"}, {"step": "N2H4* → NH2NH* + H*", "rev-vdW-DF2": [-0.71, 0.67, 7.0, 8.0, 8.7], "r²SCAN+rVV10": [-1.02, 0.65, 7.3, 8.2, 8.9], "optB88-vdW": [-0.89, 0.71, 6.6, 7.7, 8.4], "RPBE": [-0.9, 0.72, 6.5, 7.6, 8.4], "bonds_at_the_saddle": "N–H 1.39 Å", "log10_prefactor": 13.9}, {"step": "N2H4* → N2H4(g)", "rev-vdW-DF2": [1.44, 1.44, 2.5, 5.0, 6.8], "r²SCAN+rVV10": [1.6, 1.6, 0.9, 3.7, 5.6], "optB88-vdW": [1.5, 1.5, 2.0, 4.6, 6.4], "RPBE": [0.61, 0.61, 11.4, 12.4, 13.0], "log10_prefactor": 17.7}], "N(CH3)2*": [{"step": "N(CH3)2* + N2H4* → HN(CH3)2* + NH2NH*", "values": "as above"}, {"step": "N(CH3)2* → CH3NCH2* + H*", "values": "as above"}]}, "the_precursor_alone": {"about": "One dose and purge of the precursor on the clean face at 400 °C, in rev-vdW-DF2's simulation.", "gases_given_off_less_taken_up_per_nm2": {"H2(g)": 13, "CH3NCH2(g)": 5.4, "HCN(g)": 3.4, "Hf(N(CH3)2)4(g)": -3.2, "C2H4(g)": 2.6, "CH3(g)": 0.58, "C2H2(g)": 0.07}, "left_on_each_nm2": {"CN*": 2.7, "Hf*": 2.5, "Hf(CH3NCH2)(N(CH3)2)*": 0.58, "CH3*": 0.11}, "one_of_its_routes": "Hf(N(CH3)2)4(g) → Hf(CH3NCH2)(N(CH3)2)* + 2 CH3NCH2(g) + 3/2 H2(g)", "steps": [{"step": "Hf(N(CH3)2)4(g) → Hf(N(CH3)2)4*", "values": "as above"}, {"step": "Hf(N(CH3)2)4* → Hf(CH3NCH2)(N(CH3)2)3* + H*", "values": "as above"}, {"step": "Hf(CH3NCH2)(N(CH3)2)3* → Hf(N(CH3)2)3* + CH3NCH2*", "values": "as above"}, {"step": "Hf(N(CH3)2)3* → Hf(N(CH3)2)2* + N(CH3)2*", "rev-vdW-DF2": [0.11, 1.05, 2.1, 4.1, 5.4], "r²SCAN+rVV10": [0.07, 1.09, 1.7, 3.7, 5.2], "optB88-vdW": [0.07, 1.04, 2.2, 4.2, 5.5], "RPBE": [0.14, 0.9, 3.7, 5.4, 6.6], "bonds_at_the_saddle": "Hf–N 3.33 Å", "log10_prefactor": 13.3}, {"step": "Hf(N(CH3)2)2* → Hf(CH3NCH2)(N(CH3)2)* + H*", "rev-vdW-DF2": [0.07, 0.58, 8.0, 8.8, 9.4], "r²SCAN+rVV10": [-0.16, 0.57, 8.0, 8.9, 9.5], "optB88-vdW": [-0.02, 0.64, 7.4, 8.3, 9.0], "RPBE": [-0.31, 0.58, 8.0, 8.8, 9.4], "bonds_at_the_saddle": "C–H 1.51 Å", "log10_prefactor": 13.9}, {"step": "N(CH3)2* → CH3NCH2* + H*", "values": "as above"}, {"step": "CH3NCH2* → CH3NCH2(g)", "times": "2", "values": "as above"}, {"step": "2 H* → H2*", "times": "3/2", "values": "as above"}, {"step": "H2* → H2(g)", "times": "3/2", "values": "as above"}]}, "by_thermodynamics": {"about": "Each reactant's most favourable overall reaction by itself or with the film, whatever its rate, among the calculated solids and this network's gases, by rev-vdW-DF2's free energy at 300 °C.", "Hf(N(CH3)2)4": {"reaction": "8 HfN(s) + Hf(N(CH3)2)4(g) → 3 Hf3N4(s) + 2 C(s) + 6 CH4(g)", "electronic energy, and free energy at 200, 300 and 400 °C with each gas at 1 bar, in eV": {"rev-vdW-DF2": [-6.84, -9.88, -10.42, -10.93], "r²SCAN+rVV10": [-8.28, -11.33, -11.86, -12.38], "optB88-vdW": [-7.22, -10.26, -10.79, -11.31], "RPBE": [-5.76, -8.8, -9.34, -9.85]}, "agreement": "The functionals agree on the sign at 300 °C, where they differ by up to 2.52 eV, or 24% of its mean size."}, "N2H4": {"reaction": "6 HfN(s) + N2H4(g) → 2 Hf3N4(s) + 2 H2(g)", "electronic energy, and free energy at 200, 300 and 400 °C with each gas at 1 bar, in eV": {"rev-vdW-DF2": [-2.04, -2.77, -2.83, -2.89], "r²SCAN+rVV10": [-2.75, -3.48, -3.53, -3.6], "optB88-vdW": [-2.42, -3.15, -3.21, -3.27], "RPBE": [-1.13, -1.86, -1.92, -1.98]}, "agreement": "The functionals agree on the sign at 300 °C, where they differ by up to 1.61 eV, or 56% of its mean size."}}, "decomposition_in_the_gas": {"method": "Single points in Gaussian bases in our DFT code, on PBE0-D3(BJ) structures, for the single steps that a search with the learned potential OrbMol-v2 found likeliest. Saddles have transition-state theory's rates, and bonds that break without one a ceiling, from rejoining at every collision. The rates are for 10 Pa of the vapour in 100 Pa of N2, and are forward ones alone, so less is lost where the products rejoin. Surfaces, chains and routes of several steps aren't counted, and can be far faster. Against 5 measured rates of silanes' and aluminium alkyls' eliminations at high pressure, the rates were off by a mean factor of 18.1 in ωB97M-V, 19.8 in PBE0-D3(BJ) and 86.0 in r²SCAN-D4. As free-energy barriers, in ωB97M-V, 8 differences between them of over 0.2 eV (0.68 on average) were 29% off, and 100% had the right sign. So ωB97M-V missed our pass mark (tenfold, with differences under 50% off and 85% right in sign). No transition metal's rate was checked, nor the slowing at low pressure. These rates aren't in the simulation.", "Hf(N(CH3)2)4": {"fastest_at_400_°C": "Hf(N(CH3)2)4 → HfH(N(CH3)2)3 + CH3NCH2", "log10 of the calculated channels' forward rate per second at 200, 300 and 400 °C": {"ωB97M-V": [-6.4, -2.9, -0.3], "PBE0-D3(BJ)": [-7.8, -3.7, -0.5], "r²SCAN-D4": [-6.8, -3.3, -0.6], "ωB97M(2)": [-6.7, -3.2, -0.6]}}, "N2H4": {"fastest_at_400_°C": "N2H4 → 2 NH2", "doubts": ["The total lacks N2H4 → NHNH + H2, which has no rate but may be faster."], "log10 of a ceiling on the calculated channels' forward rate per second at 200, 300 and 400 °C": {"ωB97M-V": [-16.7, -11.6, -8.0], "PBE0-D3(BJ)": [-16.1, -11.1, -7.6], "r²SCAN-D4": [-13.5, -9.0, -5.9], "ωB97M(2)": [-16.8, -11.7, -8.1], "CCSD(T)": [-15.6, -10.7, -7.3]}}}}, "simulated_growth": {"about": "Simulated every 25 °C. Growth is the metal's atoms a nm² in the last cycle, and counts from 0.15. It's unlimited, as in chemical vapour deposition, if it's over 30 or if a dose of the precursor by itself still deposits over a quarter as much after 200 to 1,900 s of it, on the shared steps, which lack any traps or routes that this cycle's add. That deposit may then still be changing, by tenfold or more. What one reactant deposits otherwise is named at about that share, and etching is a net loss of the metal. Such rates assume an endless supply of gas. Self-limited growth needn't be saturated, since the cycle may clear the residues that stop a reactant by itself. A window is where growth is self-limited, the metal's share of the deposit is within 9 at.% of the film's, the precursor doesn't go on depositing with its residues, and no foreign solid is named. One is named only if it's favoured at the end of every dose (in unlimited growth, of the precursor's), among the elements and the incomplete set of compounds, nearly all binary, that were calculated. The face also has to hold over one atom a nm² of each of its foreign elements, even if only in whole ligands, so a solid may be favoured within a window too. Of several, the one that gains most for each of its atoms is named, though another may be more stable. Here a deposit with over 7 N for 6 Hf is off the film's composition too, since Hf3N4 would otherwise count as HfN. All four functionals put every checked deposition from a halide, a carbonyl or RuO4 too far uphill, by about half of its enthalpy's mean size, so a lack of growth, or etching, may be false even where they agree.", "doubt": "On a nitride the model has only some of the states through which a real cycle may run, and the metal has to lose its halogens and organic ligands before it joins the film. That can decide the outcome, so a lack of growth may be false. In rev-vdW-DF2 a deposit of another composition grows at 225 to 650 °C, which doesn't count as the film. At 225 °C the solids gain 1.3 N for each Hf. What the precursor deposits by itself may be the film, or a solid that would soon cover the face, though it grows at this face's rates. The precursor's carbon has no sink in the model's main runs, so any that stays shuts the face, and limits the growth by assumption. A lack of deposition by the precursor alone, or a window's upper end, is therefore no sign that it's stable. In the other limit, if its carbon can also become graphite with no barrier, which may be too easy, the precursor alone first goes on depositing at 350 °C in rev-vdW-DF2. Only bare C atoms and chains become graphite, so any other fragments can jam the face, and delay that by over 100 K. Near or below the simulated amounts of NH2*, DFT's layers rebuild the face or react, so their saturation is unsure, and a real face may go on reacting.", "rev-vdW-DF2": {"outcomes": {"50 to 200 °C": "no growth of HfN", "225 to 350 °C": "self-limited growth, off the film's composition", "375 to 550 °C": "unlimited growth, off the film's composition, with solid C favoured", "575 to 650 °C": "unlimited growth, off the film's composition, with solid HfC favoured"}, "°C": [100, 150, 200, 250, 300, 350, 400], "Hf in a cycle": [0, 0, 0.049, 0.4, 3.0, 2.3, 3.2], "N in a cycle": [0, 0, 0.066, 0.53, 4.0, 3.0, 4.2], "Hf from the precursor alone, with no sink for its carbon": [0, 0, 0, 0, 0, 0.32, 2.5], "Hf from the precursor alone, if its residues can form solids, and its carbon graphite, with no barrier": [0, 0, 0, 0, 0, 0.32, 2.5], "C left in broken ligands by its first dose": [2.9, 2.9, 3.2, 4.5, 4.4, 4.5, 4.1], "at_200_°C_where_the_cycles_give_no_growth": {"left_on_each_nm2": {"NH2*": 9.2, "CN*": 1.0, "Hf(N(CH3)2)3(NH)*": 0.88, "NH*": 0.28}, "most_limiting_step": "CH3NCH2* → CH3NCH2(g), in the dose and purge of N2H4. Its barrier on the bare face is 1.97 eV. Made ten times faster both ways, it raises the growth a few cycles later from 0.049 to 0.096, the most of 39 tried that pile up no residue. Over the last 20 of 200 more cycles the mean growth is 0.092 with that haste, and 0.049 without."}}, "r²SCAN+rVV10": {"outcomes": {"50 to 100 °C": "no growth of HfN", "125 to 225 °C": "no growth of HfN, with solid C favoured", "250 to 300 °C": "no growth of HfN", "325 to 375 °C": "self-limited growth, off the film's composition", "400 to 500 °C": "unlimited growth, off the film's composition, with solid C favoured", "525 to 650 °C": "unlimited growth, off the film's composition, with solid HfC favoured"}, "°C": [100, 150, 200, 250, 300, 350, 400], "Hf in a cycle": [0, 0, 0, 0.031, 0.12, 1.4, 2.5], "N in a cycle": [0, 0, 0, 0.042, 0.15, 1.8, 3.4], "Hf from the precursor alone, with no sink for its carbon": [0, 0, 0, 0, 0, 0.086, 0.82], "Hf from the precursor alone, if its residues can form solids, and its carbon graphite, with no barrier": [0, 0, 0, 0, 0, 0.086, 0.82], "C left in broken ligands by its first dose": [2.9, 2.9, 3.0, 5.5, 4.8, 4.8, 4.6], "at_300_°C_where_the_cycles_give_no_growth": {"left_on_each_nm2": {"CN*": 5.8, "NH2*": 5.4, "NH*": 2.3, "H*": 0.16}, "most_limiting_step": "HCN* → HCN(g), in the dose and purge of Hf(N(CH3)2)4. Its barrier on the bare face is 2.22 eV. Made ten times faster both ways, it raises the growth a few cycles later from 0.12 to 0.43, the most of 41 tried that pile up no residue. Over the last 20 of 200 more cycles the mean growth is 0.43 with that haste, and 0.12 without."}}, "optB88-vdW": {"outcomes": {"50 to 225 °C": "no growth of HfN", "250 to 325 °C": "self-limited growth, off the film's composition", "350 to 500 °C": "unlimited growth, off the film's composition, with solid C favoured", "525 to 650 °C": "unlimited growth, off the film's composition, with solid HfC favoured"}, "°C": [100, 150, 200, 250, 300, 350, 400], "Hf in a cycle": [0, 0, 0.024, 0.15, 1.9, 3.0, 5.7], "N in a cycle": [0, 0, 0.033, 0.2, 2.6, 4.1, 7.5], "Hf from the precursor alone, with no sink for its carbon": [0, 0, 0, 0, 0.086, 1.0, 5.4], "Hf from the precursor alone, if its residues can form solids, and its carbon graphite, with no barrier": [0, 0, 0, 0, 0.086, 1.0, 5.4], "C left in broken ligands by its first dose": [2.9, 2.9, 3.4, 4.6, 4.5, 4.5, 4.2], "at_225_°C_where_the_cycles_give_no_growth": {"left_on_each_nm2": {"NH2*": 7.9, "CN*": 5.7, "NH*": 0.88, "H*": 0.63}, "most_limiting_step": "HCN* → HCN(g), in the dose and purge of N2H4. Its barrier on the bare face is 1.94 eV. Made ten times faster both ways, it raises the growth a few cycles later from 0.06 to 0.14, the most of 35 tried that pile up no residue. Over the last 20 of 200 more cycles the mean growth is 0.14 with that haste, and 0.06 without."}}, "RPBE": {"outcomes": {"50 to 650 °C": "no growth of HfN"}, "°C": [100, 150, 200, 250, 300, 350, 400], "Hf in a cycle": [0, 0, 0, 0, 0, 0, 0], "N in a cycle": [0, 0, 0, 0, 0, 0, 0], "Hf from the precursor alone, with no sink for its carbon": [0, 0, 0, 0, 0, 0, 0], "Hf from the precursor alone, if its residues can form solids, and its carbon graphite, with no barrier": [0, 0, 0, 0, 0, 0, 0], "C left in broken ligands by its first dose": [0, 0, 0, 0, 0, 0, 0], "at_400_°C_where_the_cycles_give_no_growth": {"left_on_each_nm2": {"NH*": 0.51}, "most_limiting_step": "Hf(N(CH3)2)4* → Hf(CH3NCH2)(N(CH3)2)3* + H*, in the dose and purge of Hf(N(CH3)2)4. Its barrier on the bare face is 0.45 eV. Made ten times faster both ways, it raises the growth a few cycles later from 2e-08 to 1.9e-07, the most of 52 tried that pile up no residue. Over the last 20 of 200 more cycles the mean growth is 1.9e-07 with that haste, and 2e-08 without."}}, "rev-vdW-DF2, if every adsorbate crowds every other": {"50 to 225 °C": "no growth of HfN", "250 to 350 °C": "self-limited growth, off the film's composition", "375 to 575 °C": "unlimited growth, off the film's composition, with solid C favoured", "600 to 650 °C": "unlimited growth, off the film's composition, with solid HfC favoured"}}, "one_simulated_cycle": {"about": "Cycle 7 of rev-vdW-DF2's simulation at 300 °C, on each nm². Only the largest amounts are given.", "doses": [{"dose": "Hf(N(CH3)2)4", "gases_given_off_less_taken_up": {"CH3NCH2(g)": 8.3, "H2(g)": 4.9, "HCN(g)": 3.7, "Hf(N(CH3)2)4(g)": -3.0, "NH3(g)": 0.61, "C2H4(g)": 0.22, "CH3(g)": 0.052}, "left_after_its_purge": {"Hf(CH3NCH2)(N(CH3)2)*": 1.7, "CN*": 1.1}, "change_in_solids": {"HfN(s)": 1.0, "Hf3N4(s)": 0.098}}, {"dose": "N2H4", "gases_given_off_less_taken_up": {"NH3(g)": 3600, "N2H4(g)": -3000, "N2(g)": 1200, "H2(g)": 590, "HN(CH3)2(g)": 1.5, "HCN(g)": 0.27, "CH3NCH2(g)": 0.096}, "left_after_its_purge": {"CN*": 4.3, "NH2*": 1.4, "NH*": 0.64, "CH3*": 0.084}, "change_in_solids": {"HfN(s)": -1.0, "Hf3N4(s)": 0.91}}]}, "simulated_window_up_to_400_°C": {"rev-vdW-DF2": "none", "r²SCAN+rVV10": "none", "optB88-vdW": "none", "RPBE": "none", "agreement": "No functional has one.", "rev-vdW-DF2, if every adsorbate crowds every other": "none", "rev-vdW-DF2, if the steps whose tops weren't found have no barrier": "none", "self-limited growth, without the window's other conditions": {"rev-vdW-DF2": "225 to 350 °C", "r²SCAN+rVV10": "325 to 375 °C", "optB88-vdW": "250 to 325 °C", "RPBE": "none"}}}